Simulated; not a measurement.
{"material": "amorphous SiO₂/largely crystalline HfO₂ with an oxide layer of 75% Ge and 25% Th", "family": "dipole layers between amorphous silica and largely crystalline hafnia", "design": {"dopant": "Ge", "codopant": "Th", "share": 25}, "added_cations_1e14_per_cm2": {"Ge": 5.44, "Th": 1.81}, "method": "Learned potentials made this structure. NEP89 quenched the two films, and PET-MAD relaxed them, and then, with every mass set to 25 u, melted the middle of the stack at 5000 K, held it at 3200 K for 4.5 ps, cooled it to 1400 K in 9 ps and then to 100 K, and relaxed it. r²SCAN at 500 eV (PAW, Γ point, dipole correction) then relaxed it for up to 12 steps, towards 0.12 eV/Å. Atoms tagged 0 stayed where the potentials put them, and those tagged 2 moved as one body. The undoped stacks' and crystalline oxides' values were calculated beforehand in the DFT code, with the same PAW files. A threshold shift is the vacuum step of a blank, which is the same stack with a layer of HfO₂, less this stack's.", "check_against_measurements": "This method missed its check: for six elements, differences between mean shifts were 0.32 V off, where 0.25 was allowed and predicting no change gives 0.44. That supports a large change's direction, and not its size. The other quantities are unchecked. No measured shift was compared for Ge. No measured shift was compared for Th.", "limits": "There is no silicon channel, gate metal or fixed charge, and the layer was put at the interface by hand. The potentials have no explicit long-range electrostatics. PET-MAD's energies favour large dipoles more than r²SCAN's do, so it probably exaggerates differences between layers. The slab's free faces can set its gap. The melt's height is fixed by an assumed volume for each oxide, which the added thickness mostly repeats.", "note": "This is one small glass. Its step scatters from glass to glass by 0.6 to 1.2 V, depending on the layer, so only the mean of many is a prediction. A state's shares are as the DFT code divides it among the atoms, and another division would give other shares.", "zero_of_the_shifts": "The blank only adds HfO₂ to HfO₂, which should shift nothing, yet its vacuum step lies 0.26 ± 0.05 V from that of the stack with no layer, for an unknown cause. So the zero of these shifts is unsure by about that much, and those from the blank were mostly more negative than the measured ones. This layer's mean shift is negative from the blank and positive from the stack with no layer, so the calculation doesn't show which way it moves a threshold.", "threshold_shift_of_all_cells_V": {"mean": -0.106, "standard_error": 0.07, "cells": 124, "mean_from_the_stack_with_no_layer": 0.166}, "r2SCAN": {"vacuum_step_hafnia_less_silica_eV": -1.694, "slab_gap_eV": 4.164, "highest_filled_state_shares": {"Si": 0.02, "O": 0.94, "Hf": 0.01, "Ge": 0.01, "Th": 0.02}, "lowest_empty_state_shares": {"Si": 0.0, "O": 0.41, "Hf": 0.56, "Ge": 0.03, "Th": 0.0}, "threshold_shift_V": -0.172, "largest_force_left_eV_per_angstrom": 0.119, "dopants": {"Ge": {"effective_coordination_number": 4.26, "oxygen_bond_angstrom": 1.779, "share_of_its_oxygens_on_Si": 0.39, "share_of_its_oxygens_on_Hf": 0.43}, "Th": {"effective_coordination_number": 5.14, "oxygen_bond_angstrom": 2.282, "share_of_its_oxygens_on_Si": 0.36, "share_of_its_oxygens_on_Hf": 0.45}}, "Si_O_Si_bridges": 41, "oxygens_on_one_Si": 14, "O_O_bonds": 0}, "structure_from_the_learned_potentials": {"cell_angstrom": [10.5, 10.5, 29.0], "elements": "Si O O O O Si O Si O O O O O O O O Si O O O O Si Si O Si Si Si Si O O O O O O O O O Si O O O Si Si O O O Si O Si Si Si Si O O Si O O O O O O O Si Si O O Si Si O Si O O O O O O O Hf O O O O O O Hf Hf Hf Hf Hf Hf Hf O O Hf Hf Hf Hf Hf Hf Hf Hf Hf Hf O O O O O Hf O O O Hf O O Hf O O O O O O O O O O O O O Hf O O Hf O O O O O Hf O O O O O O O O O O O O O Ge O O O O O Ge Ge Ge Th Th O Ge O O Ge", "tags": "000001100110010111111111100010001000000110111110011101001001010011111110221112121112121112222121111112212212211121221112221222122211222211122112111111111111111111111111", "positions_angstrom": [[9.438, 1.567, 7.181], [3.667, 6.087, 7.341], [10.252, 8.343, 5.561], [7.912, 2.169, 7.334], [0.241, 3.894, 8.463], [0.115, 9.114, 11.529], [2.294, 10.072, 13.923], [0.986, 3.529, 7.089], [6.335, 0.138, 7.096], [6.661, 5.619, 11.349], [6.152, 0.269, 10.99], [3.45, 8.221, 8.864], [4.907, 9.695, 5.204], [1.337, 2.368, 10.402], [9.073, 8.654, 8.06], [2.568, 4.235, 11.862], [2.033, 8.496, 13.727], [6.868, 2.836, 11.286], [0.399, 4.889, 10.783], [6.959, 9.636, 13.309], [4.554, 10.297, 12.929], [6.335, 7.026, 10.613], [7.748, 10.402, 14.485], [0.116, 0.169, 11.073], [9.919, 4.833, 9.494], [6.342, 1.71, 7.451], [2.511, 9.424, 8.274], [1.383, 8.343, 5.764], [3.221, 2.055, 13.675], [2.467, 2.821, 7.212], [5.47, 8.047, 7.144], [5.261, 2.635, 6.635], [8.191, 4.274, 12.905], [9.355, 0.16, 6.401], [1.267, 4.969, 6.415], [10.402, 2.577, 6.325], [9.43, 6.233, 8.801], [3.481, 10.419, 5.616], [10.253, 1.352, 8.575], [1.898, 10.432, 9.348], [5.395, 6.609, 9.356], [2.72, 5.62, 6.094], [3.604, 0.514, 14.011], [8.552, 4.213, 10.09], [5.867, 1.903, 9.001], [5.645, 8.18, 11.56], [1.128, 3.601, 11.471], [7.583, 8.795, 5.816], [6.082, 9.27, 6.281], [5.833, 1.828, 10.61], [5.838, 9.691, 12.159], [9.1, 7.701, 9.324], [2.229, 6.995, 5.331], [8.634, 9.247, 15.264], [9.071, 9.065, 6.472], [2.196, 9.582, 5.046], [0.446, 2.995, 12.78], [1.453, 8.596, 7.37], [3.56, 4.339, 5.428], [7.695, 7.737, 10.1], [3.37, 10.364, 7.256], [10.301, 8.177, 10.275], [4.518, 7.212, 8.153], [3.714, 2.834, 6.115], [10.267, 9.143, 17.728], [0.69, 8.37, 14.852], [0.788, 9.353, 16.406], [7.616, 4.257, 11.424], [4.613, 4.647, 13.521], [0.751, 0.992, 9.816], [4.433, 2.347, 11.273], [3.457, 1.497, 5.185], [0.288, 9.826, 21.928], [3.793, 2.052, 22.136], [1.401, 8.395, 12.244], [0.642, 0.32, 15.886], [5.502, 3.345, 20.293], [7.291, 0.58, 23.517], [3.993, 3.489, 18.319], [7.287, 9.825, 21.93], [0.653, 1.187, 18.968], [2.001, 3.586, 20.257], [8.811, 1.722, 16.782], [5.539, 6.986, 23.948], [7.289, 4.542, 19.804], [3.791, 0.578, 23.515], [9.324, 2.24, 18.697], [7.178, 9.73, 19.837], [1.959, 7.311, 18.33], [2.039, 8.417, 22.412], [9.04, 3.17, 22.432], [9.038, 4.544, 23.901], [2.041, 1.73, 23.952], [0.811, 4.848, 16.407], [5.54, 8.416, 22.412], [0.066, 9.843, 19.699], [2.021, 2.686, 18.39], [3.86, 5.143, 19.625], [9.023, 7.291, 18.19], [5.746, 7.3, 17.37], [3.979, 9.856, 19.784], [7.289, 5.836, 23.527], [3.789, 5.837, 23.526], [0.268, 7.175, 19.407], [9.039, 6.985, 23.947], [5.538, 9.791, 23.879], [4.045, 0.5, 15.557], [2.037, 4.544, 23.901], [5.541, 3.168, 22.433], [2.29, 6.234, 20.317], [3.931, 6.895, 18.332], [3.381, 1.207, 19.105], [0.289, 5.836, 23.525], [0.094, 6.655, 16.968], [3.788, 4.576, 21.947], [0.29, 0.58, 23.515], [7.308, 8.497, 18.254], [7.594, 6.34, 16.963], [2.027, 5.196, 18.143], [0.288, 4.578, 21.946], [5.539, 4.544, 23.901], [7.29, 4.578, 21.946], [2.066, 9.073, 19.829], [0.29, 2.054, 22.137], [9.042, 9.789, 23.88], [2.038, 6.986, 23.946], [4.795, 9.456, 17.99], [3.79, 7.3, 22.13], [0.289, 7.299, 22.129], [9.04, 8.415, 22.412], [5.836, 5.785, 19.31], [8.988, 3.305, 20.384], [2.042, 3.168, 22.432], [9.041, 1.728, 23.954], [7.289, 7.299, 22.129], [7.292, 2.054, 22.138], [6.614, 3.316, 15.518], [2.266, 5.3, 15.164], [0.509, 5.17, 19.942], [5.542, 1.729, 23.954], [2.041, 9.791, 23.881], [8.85, 5.744, 19.481], [8.959, 8.629, 20.259], [3.785, 9.825, 21.927], [8.759, 0.512, 19.57], [1.521, 2.885, 16.459], [5.683, 0.693, 20.0], [6.742, 0.53, 15.631], [5.706, 8.61, 15.853], [5.501, 8.613, 20.361], [9.663, 4.166, 15.49], [8.622, 1.112, 13.958], [9.481, 8.215, 14.153], [5.714, 1.408, 17.536], [0.086, 3.817, 18.367], [5.147, 6.064, 15.704], [9.464, 9.074, 12.653], [3.234, 7.461, 13.953], [4.982, 2.108, 19.066], [7.103, 2.184, 16.678], [5.293, 10.201, 16.451], [10.433, 2.092, 14.709], [7.536, 5.164, 14.836], [2.177, 8.728, 16.893], [3.827, 3.327, 12.604], [7.423, 3.193, 18.278], [9.006, 6.627, 14.045], [3.797, 5.861, 14.61]]}, "structure_after_r2SCAN": {"cell_angstrom": [10.5, 10.5, 29.0], "elements": "Si O O O O Si O Si O O O O O O O O Si O O O O Si Si O Si Si Si Si O O O O O O O O O Si O O O Si Si O O O Si O Si Si Si Si O O Si O O O O O O O Si Si O O Si Si O Si O O O O O O O Hf O O O O O O Hf Hf Hf Hf Hf Hf Hf O O Hf Hf Hf Hf Hf Hf Hf Hf Hf Hf O O O O O Hf O O O Hf O O Hf O O O O O O O O O O O O O Hf O O Hf O O O O O Hf O O O O O O O O O O O O O Ge O O O O O Ge Ge Ge Th Th O Ge O O Ge", "tags": "000001100110010111111111100010001000000110111110011101001001010011111110221112121112121112222121111112212212211121221112221222122211222211122112111111111111111111111111", "positions_angstrom": [[9.438, 1.567, 7.181], [3.667, 6.087, 7.341], [10.252, 8.343, 5.561], [7.912, 2.169, 7.334], [0.241, 3.894, 8.463], [0.14, 9.059, 11.511], [2.306, 10.003, 13.888], [0.986, 3.529, 7.089], [6.335, 0.138, 7.096], [6.674, 5.607, 11.33], [6.174, 0.239, 10.991], [3.45, 8.221, 8.864], [4.907, 9.695, 5.204], [1.309, 2.339, 10.414], [9.073, 8.654, 8.06], [2.554, 4.184, 11.848], [2.072, 8.424, 13.68], [6.831, 2.823, 11.252], [0.368, 4.864, 10.797], [6.975, 9.481, 13.266], [4.584, 10.248, 12.924], [6.337, 7.004, 10.586], [7.769, 10.228, 14.45], [0.1, 0.12, 11.075], [9.908, 4.825, 9.49], [6.342, 1.71, 7.451], [2.511, 9.424, 8.274], [1.383, 8.343, 5.764], [3.234, 1.99, 13.663], [2.467, 2.821, 7.212], [5.47, 8.047, 7.144], [5.261, 2.635, 6.635], [8.186, 4.212, 12.862], [9.355, 0.16, 6.401], [1.267, 4.969, 6.415], [10.402, 2.577, 6.325], [9.43, 6.233, 8.801], [3.481, 10.419, 5.616], [10.253, 1.352, 8.575], [1.887, 10.421, 9.35], [5.413, 6.58, 9.325], [2.72, 5.62, 6.094], [3.615, 0.449, 13.992], [8.538, 4.184, 10.056], [5.85, 1.866, 8.991], [5.608, 8.142, 11.511], [1.098, 3.571, 11.481], [7.583, 8.795, 5.816], [6.082, 9.27, 6.281], [5.82, 1.786, 10.595], [5.846, 9.633, 12.132], [9.101, 7.696, 9.319], [2.229, 6.995, 5.331], [8.645, 9.066, 15.226], [9.071, 9.065, 6.472], [2.196, 9.582, 5.046], [0.434, 2.958, 12.79], [1.453, 8.596, 7.37], [3.56, 4.339, 5.428], [7.7, 7.736, 10.102], [3.37, 10.364, 7.256], [10.324, 8.148, 10.247], [4.518, 7.212, 8.153], [3.714, 2.834, 6.115], [10.294, 8.983, 17.7], [0.742, 8.262, 14.811], [0.819, 9.216, 16.38], [7.602, 4.227, 11.388], [4.62, 4.569, 13.47], [0.73, 0.967, 9.824], [4.405, 2.273, 11.244], [3.457, 1.497, 5.185], [0.272, 9.662, 21.86], [3.776, 1.888, 22.069], [1.452, 8.355, 12.192], [0.652, 0.18, 15.874], [5.492, 3.172, 20.232], [7.275, 0.416, 23.449], [3.981, 3.32, 18.255], [7.27, 9.662, 21.862], [0.646, 1.035, 18.911], [1.978, 3.407, 20.185], [8.811, 1.557, 16.733], [5.522, 6.823, 23.88], [7.27, 4.378, 19.732], [3.774, 0.414, 23.448], [9.323, 2.081, 18.636], [7.172, 9.582, 19.773], [1.934, 7.15, 18.295], [2.023, 8.253, 22.345], [9.023, 3.006, 22.365], [9.021, 4.38, 23.834], [2.024, 1.566, 23.884], [0.809, 4.733, 16.336], [5.523, 8.253, 22.345], [0.054, 9.707, 19.651], [2.013, 2.529, 18.307], [3.843, 4.988, 19.548], [9.011, 7.136, 18.141], [5.727, 7.166, 17.322], [3.964, 9.685, 19.715], [7.272, 5.672, 23.459], [3.772, 5.673, 23.459], [0.244, 6.976, 19.355], [9.022, 6.822, 23.88], [5.521, 9.627, 23.812], [4.045, 0.403, 15.54], [2.021, 4.38, 23.834], [5.524, 3.005, 22.366], [2.27, 6.056, 20.255], [3.915, 6.751, 18.289], [3.367, 1.033, 19.024], [0.272, 5.672, 23.458], [0.088, 6.53, 16.91], [3.771, 4.413, 21.88], [0.274, 0.416, 23.448], [7.312, 8.362, 18.185], [7.577, 6.183, 16.927], [2.016, 5.031, 18.074], [0.272, 4.414, 21.878], [5.522, 4.381, 23.833], [7.273, 4.415, 21.879], [2.043, 8.901, 19.799], [0.273, 1.891, 22.069], [9.026, 9.625, 23.813], [2.022, 6.822, 23.878], [4.8, 9.29, 17.929], [3.773, 7.136, 22.063], [0.272, 7.136, 22.061], [9.023, 8.252, 22.345], [5.82, 5.62, 19.254], [8.977, 3.148, 20.316], [2.025, 3.005, 22.365], [9.024, 1.565, 23.887], [7.272, 7.136, 22.062], [7.275, 1.89, 22.07], [6.66, 3.149, 15.432], [2.265, 5.224, 15.101], [0.48, 4.985, 19.875], [5.526, 1.565, 23.887], [2.024, 9.628, 23.813], [8.823, 5.581, 19.421], [8.949, 8.473, 20.192], [3.768, 9.661, 21.86], [8.753, 0.367, 19.539], [1.505, 2.769, 16.375], [5.653, 0.527, 19.958], [6.758, 0.363, 15.588], [5.684, 8.462, 15.786], [5.497, 8.459, 20.295], [9.648, 4.021, 15.467], [8.644, 0.936, 13.922], [9.536, 8.056, 14.124], [5.732, 1.247, 17.49], [0.077, 3.656, 18.289], [5.142, 5.933, 15.671], [9.504, 8.942, 12.644], [3.267, 7.384, 13.907], [4.968, 1.936, 19.002], [7.106, 2.026, 16.614], [5.294, 10.055, 16.393], [10.415, 1.964, 14.693], [7.549, 5.042, 14.809], [2.203, 8.595, 16.88], [3.81, 3.257, 12.567], [7.421, 3.038, 18.208], [9.121, 6.452, 14.049], [3.806, 5.774, 14.556]]}, "run_times": ["melt and quench of 2 cells with the learned potential PET-MAD, 64 runs (168 atoms): 2,076 to 5,942 s each on 4 vCPUs (AMD EPYC, Intel Xeon).", "r²SCAN relaxation, 127 runs (168 atoms): 163 to 1,431 s each on 16 vCPUs (AMD EPYC, Intel Xeon).", "HSE06 single point, 4 runs (168 atoms): 518 to 877 s each on 16 vCPUs (AMD EPYC, Intel Xeon)."]}